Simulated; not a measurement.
{"formula": "MoPd6Au", "space_group": "P4/mmm", "property": "magnetic moments under pressure", "method": {"name": "r²SCAN, from cells of slightly less and more volume with the shape and atoms relaxed, at 0 K", "program": "dft", "known_error": "In our tests of r²SCAN on three strongly magnetic metals, the net moment's fall with pressure was within 12% of the measured one in two of them, but three times too small in YFe₂, and in 29 crystals whose d ln m/d ln V was 1 or more, another meta-GGA found no magnetic order in half, and typically differed by a factor of two in the rest."}, "notes": ["The values leave out spin–orbit coupling."], "caution": "The crystal's structure or ground state is in some doubt; see the notes after the results.", "values": {"log_moment_slope_with_log_volume": 5.2, "hydrostatic_bulk_modulus_GPa": 194}, "structure": {"cell": {"a": 3.926, "c": 7.889}, "sites": [["Mo", "1a", 0, 0, 0], ["Pd", "1c", 0.5, 0.5, 0], ["Pd", "1d", 0.5, 0.5, 0.5], ["Pd", "4i", 0, 0.5, 0.2372], ["Au", "1b", 0, 0, 0.5]], "relaxed_in": "r²SCAN", "starting_structure": "a calculated one from the Alexandria database"}, "ground_state": {"method": "r²SCAN", "program": "dft", "energy_above_hull_meV_per_atom": 0, "magnetic_order": "antiferromagnetic", "kind_of_order_is_decided_in_this_method": false}, "notes_on_the_results": {"notes": ["With 2% less and more volume (steps of 0.02 in ln V), and the shape and atoms relaxed, in the same magnetic order, the pressure changes by +4.10 and −3.65 GPa, which is a bulk modulus of 194 GPa. Each 1% of volume changes a by 0.32% and c by 0.36%.", "The integral of the spin density's size, which is 0.07 μB per atom, changes by −10.29% when squeezed and by +10.50% when stretched, so d ln m/d ln V is 5.20.", "The remaining notes are on the crystal's structure and ground state.", "The magnetic order is undecided, since the lowest states are too close to rank with confidence. DFT often gives a metal weak moments that the real one lacks, so this one's may not be real."]}, "run_times": {"this_property": ["r²SCAN relaxation in a fixed cell, 5 runs (16 atoms, 392 k-points, spin-polarised): from 26 s (1 step) to 49 s (3 steps) on 16 vCPUs (AMD EPYC), summing to 3.2 min."]}}